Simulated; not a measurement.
{"formula": "C12H12ErNaO12", "space_group": "C222_1", "property": "one free layer's structure and bands, and the energy to peel it off the crystal", "method": {"name": "r²SCAN+rVV10, with HSE06 for the gap that is marked so", "program": "our DFT code", "known_error": "In our tests its exfoliation energies lay within the wide scatter of measurements for three crystals and 35% under the one measurement for a fourth, the gaps of 11 monolayers were on average a fifth narrower than tunnelling spectra give on a substrate (which itself narrows them), and the ionisation energies of three dichalcogenides were within 0.15 eV of the usual values on a substrate, so that with the narrow gaps their affinities came out 0.4 to 0.6 eV too large, while wide-gap BN's ionisation energy was 1.5 eV too small. Those tests were all without HSE06."}, "notes": ["The layers touch through hydrogen atoms and may be held by hydrogen bonds, which hold none of the crystals in our tests.", "X lies along the layer's a, and Y along its b.", "The band edges leave out the 4f levels of Er, which may really lie in the gap and set the ionisation energy or the affinity.", "The layer's values leave out spin–orbit coupling.", "The shortest contact between the crystal's layers is H–O.", "The layer was relaxed with about 14 Å of vacuum between its images, keeping its symmetry, and wasn't tested for distortions or unstable vibrations. Its cell is converged to about 0.3% by its stress, with any steps made between relaxations in fixed cells.", "The space group and the ground state are the bulk crystal's, as are the sizes of the errors in the later notes, though their warnings about the method hold for the layer too.", "The remaining notes are on the crystal's structure and ground state.", "Er is calculated as trivalent, with its 4f electrons held in the core, so their moment and levels are left out. Its PAW file is pslibrary's, regenerated with an added f projector that was set by agreement with VASP.", "The gap in r²SCAN+rVV10 is usually too narrow, but the 4f levels that are left out, above all Pr's and Tb's, can really lie inside a wide gap, and make the real one narrower still."], "caution": "Some of these results are doubtful; see the notes after them.", "structure": {"free_layer": {"layer_group_in_its_standard_setting": "p2_12_12", "cell": {"a": 6.646, "b": 7.557, "gamma": 90.0}, "columns": ["element", "x", "y", "height_Å"], "atoms": [["Na", 0.5, 0.5, -3.148], ["Na", 0.0, 0.0, 3.148], ["Er", 0.0, 0.5, -1.625], ["Er", 0.5, 0.0, 1.625], ["H", 0.3123, 0.5715, -8.383], ["H", 0.6877, 0.4285, -8.383], ["H", 0.3147, 0.5736, -5.902], ["H", 0.6853, 0.4264, -5.902], ["H", 0.1743, 0.2377, -5.208], ["H", 0.8257, 0.7623, -5.208], ["H", 0.221, 0.038, -5.173], ["H", 0.779, 0.962, -5.173], ["H", 0.1155, 0.1618, -3.078], ["H", 0.8845, 0.8382, -3.078], ["H", 0.2276, 0.9914, -1.37], ["H", 0.7724, 0.0086, -1.37], ["H", 0.2724, 0.4914, 1.37], ["H", 0.7276, 0.5086, 1.37], ["H", 0.3845, 0.6618, 3.078], ["H", 0.6155, 0.3382, 3.078], ["H", 0.279, 0.538, 5.173], ["H", 0.721, 0.462, 5.173], ["H", 0.3257, 0.7377, 5.208], ["H", 0.6743, 0.2623, 5.208], ["H", 0.1853, 0.0737, 5.902], ["H", 0.8147, 0.9264, 5.902], ["H", 0.1877, 0.0715, 8.383], ["H", 0.8123, 0.9285, 8.383], ["C", 0.0, 0.5, -10.019], ["C", 0.0, 0.5, -8.531], ["C", 0.1777, 0.5403, -7.817], ["C", 0.8223, 0.4597, -7.817], ["C", 0.1787, 0.54, -6.448], ["C", 0.8213, 0.46, -6.448], ["C", 0.0, 0.5, -5.718], ["C", 0.0, 0.5, -4.301], ["C", 0.0892, 0.0662, -1.198], ["C", 0.9108, 0.9338, -1.198], ["C", 0.3924, 0.6615, -0.138], ["C", 0.6076, 0.3385, -0.138], ["C", 0.1076, 0.1615, 0.138], ["C", 0.8924, 0.8385, 0.138], ["C", 0.4108, 0.5662, 1.198], ["C", 0.5892, 0.4338, 1.198], ["C", 0.5, 0.0, 4.301], ["C", 0.5, 0.0, 5.718], ["C", 0.3213, 0.04, 6.448], ["C", 0.6787, 0.96, 6.448], ["C", 0.3223, 0.0403, 7.817], ["C", 0.6777, 0.9597, 7.817], ["C", 0.5, 0.0, 8.531], ["C", 0.5, 0.0, 10.019], ["O", 0.0787, 0.3671, -10.522], ["O", 0.9213, 0.6329, -10.522], ["O", 0.2164, 0.1423, -4.619], ["O", 0.7836, 0.8577, -4.619], ["O", 0.1653, 0.5147, -3.603], ["O", 0.8347, 0.4853, -3.603], ["O", 0.0621, 0.1982, -2.192], ["O", 0.9379, 0.8018, -2.192], ["O", 0.3189, 0.5775, -1.113], ["O", 0.6811, 0.4225, -1.113], ["O", 0.4525, 0.818, -0.202], ["O", 0.5475, 0.182, -0.202], ["O", 0.0475, 0.318, 0.202], ["O", 0.9525, 0.682, 0.202], ["O", 0.1811, 0.0775, 1.113], ["O", 0.8189, 0.9225, 1.113], ["O", 0.4379, 0.6982, 2.192], ["O", 0.5621, 0.3018, 2.192], ["O", 0.3347, 0.0147, 3.603], ["O", 0.6653, 0.9853, 3.603], ["O", 0.2837, 0.6423, 4.619], ["O", 0.7164, 0.3577, 4.619], ["O", 0.4213, 0.8671, 10.522], ["O", 0.5787, 0.1329, 10.522]], "relaxed_in": "r²SCAN+rVV10"}, "bulk_crystal": {"cell": {"a": 6.766, "b": 30.216, "c": 7.345}, "sites": [["Na", "4b", 0, 0.1425, 0.25], ["Er", "4b", 0, 0.6959, 0.25], ["H", "8c", 0.1208, 0.1036, 0.5956], ["H", "8c", 0.108, 0.0981, 0.9121], ["H", "8c", 0.1096, 0.3501, 0.387], ["H", "8c", 0.1837, 0.0524, 0.2435], ["H", "8c", 0.1838, 0.0299, 0.7612], ["H", "8c", 0.2234, 0.2923, 0.2288], ["C", "4b", 0, 0.4158, 0.25], ["C", "4b", 0, 0.4651, 0.25], ["C", "4b", 0, 0.5571, 0.25], ["C", "4b", 0, 0.6061, 0.25], ["C", "8c", 0.0919, 0.2872, 0.3126], ["C", "8c", 0.11, 0.2435, 0.4128], ["C", "8c", 0.1785, 0.4883, 0.2561], ["C", "8c", 0.179, 0.4659, 0.7458], ["O", "8c", 0.01, 0.1006, 0.5131], ["O", "8c", 0.0447, 0.2421, 0.5719], ["O", "8c", 0.0764, 0.321, 0.4462], ["O", "8c", 0.1595, 0.3954, 0.2854], ["O", "8c", 0.1617, 0.3727, 0.7565], ["O", "8c", 0.1859, 0.2109, 0.3307]], "relaxed_in": "r²SCAN+rVV10", "starting_structure": "a measured one from the Crystallography Open Database"}}, "values": {"exfoliation_energy_meV_per_Å2": null, "exfoliation_energy_without_relaxing_the_layer_meV_per_Å2": 247.9, "layer_band_gap_eV": null, "layer_spacing_in_the_crystal_Å": 15.11, "shortest_contact_between_layers_Å": 1.6}, "ground_state": {"method": "r²SCAN+rVV10", "program": "our DFT code", "energy_above_hull_meV_per_atom": 131, "magnetic_order_without_4f_moments": "none"}, "notes_on_the_results": {"notes": ["As the free layer relaxes it breaks or forms bonds (Na–O goes from 2.31 to 3.61 Å), so it's no longer the crystal's layer. So the relaxed layer's figures are unreliable, and none is given as a value. Its structure is given as its runs left it.", "The layer changes its shape when it's freed, with atoms moving by up to 2.9 Å.", "The layer's gap comes out indirect, with its valence top at S and its conduction bottom at a point 0.6 of the way from Γ to X, but by under 0.1 eV, too little for the method to settle.", "In HSE06, by our DFT code, at the same positions and without spin–orbit coupling, the layer's gap is 1.40 eV, direct or nearly so. The crystal's gap in HSE06 is 3.76 eV."]}, "run_times": {"this_property": ["Our DFT code, r²SCAN+rVV10 single point, 7 runs (76 atoms): from 29 s (20 k-points, cell with vacuum) to 2.0 min (12 k-points, cell with vacuum) on 16 vCPUs, summing to 7.3 min.", "Our DFT code, r²SCAN+rVV10 relaxation in a fixed cell, 6 runs (76 atoms, 12 k-points, cell with vacuum): from 47 s (9 steps) to 9.2 min (spin-polarised, 37 steps) on 16 vCPUs (Intel Xeon), summing to 21 min.", "Our DFT code, r²SCAN+rVV10 single point with band energies, 3 runs (76 atoms, 20 k-points, cell with vacuum): from 61 s (bands at 43 k-points) to 2.8 min (bands at 7 k-points) on 16 vCPUs, summing to 5.0 min.", "Our DFT code, HSE06 single point with band energies (76 atoms, 9 k-points, bands at 3 k-points, cell with vacuum): 71 min on 32 vCPUs (Intel Xeon).", "Our DFT code, HSE06 single point with band energies (76 atoms, 9 k-points, bands at 1 k-point): 5.0 min on 16 vCPUs (Intel Xeon).", "Together these used 48 vCPU-hours."]}}